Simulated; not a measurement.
{"formula": "Ca2Ir3Si", "space_group": "R-3m", "property": "relaxed structure and formation energy", "method": {"name": "r²SCAN", "program": "our DFT code", "known_error": "On alloys and other crystals with few anions or none in our tests, it missed measured formation enthalpies by 0.05 eV per atom and volumes by 1.5% on average. Its competing phases and elements may have used any of our builds. Put on one zero, their energies agreed within 0.13 meV per atom in nine of ten, but about one magnetic run in fifty ended in another state."}, "notes": ["A learned potential took the relaxation's first steps, and DFT finished it. No distortion of lower symmetry was looked for, except any that an order of spins or orbitals brings, so the crystal may be unstable against one.", "The values with spin–orbit coupling rest on a further run, with no atom moved. All the others leave it out. In our tests on six compounds, our DFT code and VASP differed by 0.01 eV per atom on average in the coupling's effect on the formation energy.", "The hull is built from a list of measured and predicted phases of these elements, in the same method. Most of those were relaxed by a learned potential and then loosely by DFT, which in a few left the potential's cell as it was.", "In our tests the cohesive energies of 22 transition metals missed by 0.4 eV per atom on average, and a compound carries its elements' errors in proportion.", "The states at the Fermi level are averaged over about 0.1 eV.", "The formation energy is relative to fcc Ca, fcc Ir and diamond Si.", "Our list of phases has no other structure of this formula, so none was compared."], "caution": "Some of these results are doubtful; see the notes after them.", "structure": {"cell": {"a": 5.494, "c": 11.84}, "sites": [["Ca", "6c", 0, 0, 0.375], ["Ir", "9d", 0.5, 0, 0.5], ["Si", "3a", 0, 0, 0]], "relaxed_in": "r²SCAN", "before_relaxation": {"source": "a calculated one from the Alexandria database", "space_group": "R-3m", "cell": {"a": 5.532, "c": 11.944}, "sites": [["Ca", "6c", 0, 0, 0.3751], ["Ir", "9d", 0.5, 0, 0.5], ["Si", "3a", 0, 0, 0]]}}, "values": {"formation_energy_eV_per_atom": -0.694, "energy_above_hull_meV_per_atom": 59, "cohesive_energy_eV_per_atom": 5.73, "band_gap_eV": 0.0, "states_at_fermi_level_per_eV_per_atom": 0.56, "unenhanced_sommerfeld_coefficient_mJ_per_K2_per_mol_of_atoms": 1.32, "density_g_per_cm3": 11.02, "volume_Å3_per_atom": 17.2, "magnetic_order": "none", "formation_energy_with_spin_orbit_eV_per_atom": -0.679, "band_gap_with_spin_orbit_eV": 0.0, "states_at_fermi_level_with_spin_orbit_per_eV_per_atom": 0.8, "dimensions_of_bonding": 3, "is_polar": false, "nearest_neighbours_Å": {"Ir–Si": 2.53, "Ca–Ir": 2.93}, "neighbours": {"Ca": "9 Ir (3 at 2.93 and 6 at 3.12 Å), 4 Ca (1 at 2.96 and 3 at 3.32 Å) and 3 Si at 3.21 Å", "Ir": "2 Si at 2.53 Å, 4 Ir at 2.75 Å and 6 Ca (2 at 2.93 and 4 at 3.12 Å)", "Si": "6 Ir at 2.53 Å and 6 Ca at 3.21 Å [icosahedron]"}, "lowest_mixture_of_other_formulas": [{"formula": "Ca2Ir2Si", "space_group": "C2/c", "share_of_atoms": 0.417, "formation_energy_eV_per_atom": -0.807, "structure_is_from": "the Materials Project"}, {"formula": "CaIr2", "space_group": "P6_3/mmc", "share_of_atoms": 0.375, "formation_energy_eV_per_atom": -0.545, "structure_is_by_analogy": true}, {"formula": "CaIr2Si2", "space_group": "I4/mmm", "share_of_atoms": 0.208, "formation_energy_eV_per_atom": -1.022, "structure_is_by_analogy": true}], "energy_above_that_mixture_meV_per_atom": 59}, "notes_on_the_results": {"notes": ["No lower state came from starting with parallel spins.", "Spin–orbit coupling's change in the states at the Fermi level is so large that it may come from a sharp peak in the density of states, and is then unreliable."]}, "run_times": {"relaxation_and_ground_state": ["The learned potential PET-MAD, first guess at the structure, which DFT may not use (6 atoms): 13 s on 4 vCPUs (AMD EPYC).", "Our DFT code, r²SCAN single point, 5 runs (6 atoms): from 7 s (108 k-points, spin-polarised) to 20 s (10×10×10 k-mesh) on 4 vCPUs, summing to 54 s.", "Our DFT code, r²SCAN relaxation (6 atoms, 500 k-points, 5 steps): 15 s on 4 vCPUs (Intel Xeon).", "Our DFT code, r²SCAN single point with band energies (6 atoms, 484 k-points, bands at 247 k-points): 34 s on 4 vCPUs (AMD EPYC).", "Our DFT code, r²SCAN single point with density of states (6 atoms, 243 k-points, 1,944-point k-mesh for the density of states): 16 s on 4 vCPUs (Intel Xeon).", "Our DFT code, r²SCAN+SOC single point with density of states (6 atoms, 243 k-points, 1,944-point k-mesh for the density of states): 20 s on 16 vCPUs (Intel Xeon).", "Together these used 14 vCPU-minutes."]}}